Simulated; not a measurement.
{"formula": "TiV2Sn", "space_group": "Ama2", "property": "electric field gradients and quadrupole couplings", "method": {"name": "r²SCAN", "program": "dft", "known_error": "In our tests on 74 crystals, none a known magnet or with a U, 83 quadrupole couplings lay typically 10% from the measured ones, but small ones can be far off, and in four salts with nearly degenerate d orbitals Fe's Mössbauer splittings were mostly 1.6 to 3 times too large."}, "notes": ["The gradients are for atoms at rest. Vzz is the tensor's principal value of largest size. A coupling is the size of eQVzz/h, for the isotope's tabulated quadrupole moment Q (Stone, IAEA, INDC(NDS)-0833, 2021). A site's number counts its element's sites in the structure's order.", "Spin–orbit coupling is left out, which can move the gradients at and beside Sn. In our tests it moved some heavy elements' by next to nothing, and Bi's in Bi₂Se₃ by over half.", "The gradients are those of the magnetic state, whose order, uneven filling of the orbitals or slight distortion can give a site a gradient or an asymmetry that the structure's symmetry forbids. Where it makes a site's atoms differ, the largest is given. An NQR line leaves out the hyperfine field of that order, which would split it.", "The remaining notes are on the crystal's structure and ground state.", "r²SCAN can give a metal moments that are too large, or that the real one lacks, and can choose the wrong order.", "r²SCAN's large moments on V made several metals' volumes over 5% too large in our tests."], "caution": "Some of these results are doubtful; see the notes after them.", "values": {"sites": {"Ti": {"Vzz_1e21_V_per_m2": 0.38, "asymmetry": 0.92, "isotope": "49Ti", "quadrupole_coupling_size_MHz": 2.25, "highest_NQR_line_MHz": 0.44}, "V1": {"Vzz_1e21_V_per_m2": -1.38, "asymmetry": 0.09, "Vzz_axis": "towards a neighbouring V", "isotope": "51V", "quadrupole_coupling_size_MHz": 1.74, "highest_NQR_line_MHz": 0.373}, "V2": {"Vzz_1e21_V_per_m2": -1.29, "asymmetry": 0.44, "Vzz_axis": "at 83° to its shortest bond (to Ti)", "isotope": "51V", "quadrupole_coupling_size_MHz": 1.63, "highest_NQR_line_MHz": 0.341}, "Sn": {"Vzz_1e21_V_per_m2": 1.53, "asymmetry": 0.78}}}, "structure": {"cell": {"a": 5.075, "b": 7.208, "c": 7.24}, "sites": [["Ti", "4b", 0.25, 0.125, 0], ["V", "4a", 0, 0, 0.3684], ["V", "4b", 0.25, 0.375, 0.2521], ["Sn", "4b", 0.25, 0.2445, 0.6225]], "relaxed_in": "r²SCAN", "starting_structure": "a calculated one from the Open Quantum Materials Database"}, "ground_state": {"method": "r²SCAN", "program": "dft", "energy_above_hull_meV_per_atom": 121, "magnetic_order": "antiferromagnetic"}, "notes_on_the_results": {"notes": ["By Löwdin's projections, V1's d orbitals hold 3.97 electrons, and dxy + dx²−y² − (dxz + dyz)/2 − dz² is −0.19, with z along the axis of Vzz; V2's d orbitals hold 3.98 electrons, and dxy + dx²−y² − (dxz + dyz)/2 − dz² is +0.01, with z along the axis of Vzz. These counts move charge from anions to cations, so they compare only between sites with like neighbours, and to about 0.03 electron. A positive imbalance makes Vzz more positive, but uneven p orbitals, which aren't counted, often outweigh it.", "At Ti and Sn, a coarser mesh of k-points may change the gradient by up to a quarter, or by 0.04 × 10²¹ V/m² where it is small.", "Where the asymmetry is near 1, Vzz's sign and axis say little.", "The remaining notes are on the crystal's structure and ground state.", "The crystal lies 121 meV per atom above another structure of this formula, one from our own calculations in space group Fm-3m.", "In its magnetic order, a distortion strains the crystal by up to 1.9% and shifts atoms by up to 0.06 Å, which is averaged out in the structure that is given."]}, "run_times": {"this_property": ["r²SCAN single point with electric field gradients, 2 runs (16 atoms, spin-polarised): 4.7 min (350 k-points) and 54 min (700 k-points) on 16 vCPUs (Intel Xeon).", "r²SCAN single point (16 atoms, 350 k-points, spin-polarised): 9.3 min on 16 vCPUs (Intel Xeon).", "Together these used 18 vCPU-hours."]}}